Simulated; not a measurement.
{"formula": "Ga4SnO7", "space_group": "Pmn2_1", "property": "point defect", "of": {"defect": "Ga on Sn's site"}, "method": {"name": "DD-RSH-CAM supercell at one k-point, with the atoms held where r²SCAN left them after a search in PBEsol, and corrected for its size", "program": "VASP 6.6.1, with our DFT code for the band gap and the permittivities, and pydefect 0.10.1 for the correction"}, "notes": ["Charges from +1 to −1 were calculated, in a supercell of 96 atoms whose images lie 10.7 Å apart. There, at one mean-value k-point, away from Γ, VASP relaxed nine defect structures with PBEsol, and then, with r²SCAN, the best at each charge that the defect held. A relaxation stops, often at its first step in the second functional, once it is predicted to gain under 4 meV more in the first or 8 meV in the second, and that gain is counted. One that runs out of steps may have up to 50 meV left. The size correction (after Kumagai and Oba) uses a static permittivity of 6.7 to 10.3 by axis.", "VASP then ran DD-RSH-CAM on three of the defect's structures and on the perfect cell, with the atoms held. Those are the states that were stable in r²SCAN or might become so, and the hybrid hasn't tested any other charge. The valence-band top is the perfect cell's highest level, moved by r²SCAN's step from its k-point to the true top, and the gap of 5.2 eV is DD-RSH-CAM's by our DFT code. These values leave out spin–orbit coupling, which hardly changes the ground state's gap. DD-RSH-CAM's share of exact exchange falls from 100% at short range to 28% at long range, which is the inverse of the crystal's electronic permittivity, and is half way between at 0.4 Å.", "In our tests on nine oxides of Zn, Cd or main-group metals, DD-RSH-CAM's gap was always wider than the measured one, by 0.7 eV on average. So this gap may be too wide, and levels may lie nearer one edge or both than is given.", "The remaining notes are on the crystal's structure and ground state.", "The gap in r²SCAN is typically 20 to 30% too narrow, by our tests."], "caution": "Some of these results are doubtful; see the notes after them.", "structure": {"cell": {"a": 12.953, "b": 5.329, "c": 5.065}, "sites": [["Ga", "4b", 0.1195, 0.1704, 0], ["Ga", "4b", 0.2441, 0.681, 0.0185], ["Sn", "2a", 0, 0.6689, 0.3467], ["O", "2a", 0, 0.329, 0.1061], ["O", "4b", 0.1188, 0.8344, 0.0965], ["O", "4b", 0.1425, 0.1784, 0.651], ["O", "4b", 0.2253, 0.3591, 0.1608]], "relaxed_in": "r²SCAN", "starting_structure": "a calculated one from the Alexandria database"}, "values": {"host_band_gap_eV": 5.17, "stable_charges": [1, 0, -1], "transition_levels": [{"charges": "+1/0", "above_valence_band_eV": 3.13, "below_conduction_band_eV": 2.04}, {"charges": "0/-1", "above_valence_band_eV": 3.59, "below_conduction_band_eV": 1.58}]}, "ground_state": {"method": "r²SCAN", "program": "our DFT code", "energy_above_hull_meV_per_atom": 95, "magnetic_order": "none"}, "notes_on_the_results": {"notes": ["As the Fermi level rises through the gap, the defect's charge goes from +1 to 0, then −1. (+1/0) lies 3.13 eV above the valence-band top and 2.04 eV below the conduction-band bottom. (0/−1) lies 3.59 eV above the valence-band top and 1.58 eV below the conduction-band bottom.", "Counting from the valence-band top, the study from r²SCAN's energies, in HSE06's gap of 3.9 eV, has (+1/0) at 2.12 eV; (0/−1) at 2.51 eV. That puts (+1/0) 1.78 eV and (0/−1) 1.39 eV below HSE06's conduction-band bottom.", "At a charge of −1, it has 3 O at 2.18 Å, where Sn had 3 O at 2.18 Å. At a charge of 0, with one unpaired electron and 62% of the atoms' spin on one Ga, it has 3 O at 1.94 Å, where Sn had 3 O at 2.18 Å, and lies 0.5 Å off the site. At a charge of +1, it has 3 O at 1.86 Å, where Sn had 3 O at 2.18 Å, and lies 2.3 Å off the site.", "At a charge of +1 it has moved so far that it is really an interstitial beside a vacancy. Only the nearest neighbours are listed, so longer bonds may be left out."], "on_the_method": {"known_error": "This sort of defect wasn't checked systematically, but donors' levels deeper than 0.1 eV were 0.4 eV from measured ones on average, and anion vacancies' 0.2 eV."}}, "run_times": {"this_property": ["Our DFT code, r²SCAN DFPT permittivity and Born charges with their ground state (24 atoms, 36 k-points, further k-points of its own for the field's response): 29 s on 16 vCPUs (AMD EPYC).", "Our DFT code, RPA@r²SCAN dielectric matrix at one q-point with its ground state (24 atoms, 4 k-points, 1,458 empty bands, 150 eV screening cutoff): 2.7 min on 16 vCPUs (AMD EPYC).", "Our DFT code, DD-RSH-CAM single point (24 atoms, 18 k-points): 94 s on 16 vCPUs (Intel Xeon).", "Our DFT code, DD-RSH-CAM's screened stand-in single point with band energies (24 atoms, 18 k-points, bands at 1 k-point): 2.1 min on 16 vCPUs (AMD EPYC).", "Our DFT code, r²SCAN single point (24 atoms, 36 k-points): 19 s on 4 vCPUs (AMD EPYC).", "Our DFT code, HSE06 single point with band energies (24 atoms, 18 k-points, bands at 1 k-point): 94 s on 16 vCPUs (AMD EPYC).", "Our DFT code, r²SCAN single point with band energies (24 atoms, 64 k-points, bands at 4 k-points): 26 s on 4 vCPUs (AMD EPYC).", "Our DFT code, r²SCAN DFPT Γ-point phonons, permittivity and Born charges with their ground state (24 atoms, 36 k-points, further k-points of its own for the field's response): 2.2 min on 16 vCPUs (AMD EPYC).", "pydefect, finite-size charge corrections, 10 runs: 2 to 3 s each on 4 vCPUs, summing to 21 s.", "Its runs, timed or not, include those on the perfect crystal, and the semilocal search for the defect's structures."]}}